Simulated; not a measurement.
{"formula": "MgHfRhIr", "space_group": "F-43m", "property": "surface energy and work function", "of": {"face": "(1 1 1)", "terminations": ["half a plane of Rh, with Mg at 0.91 Å beneath it as cut", "half a plane of Rh, with Hf at 0.91 Å beneath it as cut"]}, "method": {"name": "r²SCAN on a slab", "program": "dft", "known_error": "In our r²SCAN tests, work functions were 0.2 eV too low on average and up to 0.7 (37 faces of 16 crystals), and five elements' mean surface energies within 21% of measurement; compounds' are untested."}, "notes": ["The surface stress is rough: in our test on one face of a metal, it went from 0.8 to 1.9 N/m with the mesh and the thickness.", "The cut leaves half of one plane on each side, and a face that ends in a whole plane can have very different values.", "The cut breaks 17.2 Mg–Hf (3.17 Å), 17.2 Rh–Ir (3.17 Å), 11.5 Hf–Rh (2.75 Å), 11.5 Mg–Rh (2.75 Å), 5.7 Hf–Ir (2.75 Å) and 5.7 Mg–Ir (2.75 Å) bonds per nm², for the two new faces together.", "The slab's two sides differ, so its energy and stress are their means, and any pair of numbers is in the order of the terminations.", "The slab is bare and stoichiometric. A learned potential (PET-OMat) chose its cut and starting positions, from which r²SCAN relaxed it, with its middle held. A reconstruction may have been missed, and no other thickness was tried.", "The values leave out spin–orbit coupling."], "structure": {"cell": {"a": 6.34}, "sites": [["Mg", "4a", 0, 0, 0], ["Hf", "4b", 0.5, 0.5, 0.5], ["Rh", "4c", 0.25, 0.25, 0.25], ["Ir", "4d", 0.75, 0.75, 0.75]], "relaxed_in": "r²SCAN", "starting_structure": "a calculated one from the Open Quantum Materials Database", "slab": {"atoms": 32, "thickness_A": 14.6, "surface_cell": {"a": 4.48, "b": 7.76, "gamma": 90.0}}}, "values": {"mean_surface_energy_J_per_m2": 2.38, "work_function_eV": [4.13, 3.85], "mean_tensile_surface_stress_averaged_over_directions_N_per_m": 2.2, "outer_atoms_move_out_from_slab_middle_A": [{"Rh": -0.38}, {"Rh": -0.26}]}, "ground_state": {"method": "r²SCAN", "program": "dft", "energy_above_hull_meV_per_atom": 0, "magnetic_order": "none"}, "notes_on_the_results": {"notes": ["Another cut of this face gives 2.32 J/m², as the mean of its two sides."]}, "run_times": {"this_property": ["The learned potential PET-OMat, first guess at the structure, which DFT may not use (4 atoms): 7 s on 4 vCPUs (Intel Xeon).", "The learned potential PET-OMat, screening and relaxations of candidate slabs, 3 runs (at most 112 atoms): from 20 s (1 face) to 76 s (8 faces) on 16 vCPUs, summing to 2.0 min.", "r²SCAN relaxation in a fixed cell, 6 runs (cell with vacuum): from 16 s (16 atoms, 81 k-points, 4 steps) to 97 s (32 atoms, 45 k-points, 6 steps) on 16 vCPUs (AMD EPYC), summing to 5.8 min.", "r²SCAN single point, 7 runs: from 12 s (16 atoms, 169 k-points, cell with vacuum) to 90 s (32 atoms, 91 k-points, cell with vacuum) on 16 vCPUs (AMD EPYC), summing to 7.1 min.", "r²SCAN single point, 4 runs: from 33 s (4 atoms, 3,042 k-points) to 1.7 min (8 atoms, 1,701 k-points) on 4 vCPUs (AMD EPYC), summing to 4.0 min.", "Together these used 4.2 vCPU-hours.", "These runs were for 6 cuts of its faces together."]}}